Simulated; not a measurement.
{"formula": "HfZrN2", "space_group": "P4/mmm", "property": "relaxed structure and formation energy", "method": {"name": "r²SCAN", "program": "dft", "known_error": "On compounds other than oxides and halides in our tests, it missed measured formation enthalpies by 0.06 eV per atom and volumes by 1.6% on average. Its competing phases and elements may have used any of our builds. Put on one zero, their energies agreed within 0.13 meV per atom in nine of ten, but about one magnetic run in fifty ended in another state."}, "notes": ["A learned potential took the relaxation's first steps, and DFT finished it. No distortion of lower symmetry was looked for, except any that an order of spins or orbitals brings, so the crystal may be unstable against one.", "The values with spin–orbit coupling rest on a further run, with no atom moved. All the others leave it out.", "The hull is built from a list of measured and predicted phases of these elements, in the same method. Most of those were relaxed by a learned potential and then loosely by DFT, which in a few left the potential's cell as it was.", "In our tests the cohesive energies of 22 transition metals missed by 0.4 eV per atom on average, and a compound carries its elements' errors in proportion.", "The states at the Fermi level are averaged over about 0.1 eV.", "A label such as N1 counts that element's sites, in the structure's order.", "The formation energy is relative to hcp Hf, ω-Zr (lower in r²SCAN than its usual form) and N₂ molecules."], "structure": {"cell": {"a": 3.221, "c": 4.556}, "sites": [["Hf", "1a", 0, 0, 0], ["Zr", "1d", 0.5, 0.5, 0.5], ["N", "1b", 0, 0, 0.5], ["N", "1c", 0.5, 0.5, 0]], "relaxed_in": "r²SCAN", "before_relaxation": {"source": "a calculated one from the Open Quantum Materials Database", "space_group": "P4/mmm", "cell": {"a": 3.225, "c": 4.565}, "sites": [["Hf", "1a", 0, 0, 0], ["Zr", "1d", 0.5, 0.5, 0.5], ["N", "1b", 0, 0, 0.5], ["N", "1c", 0.5, 0.5, 0]]}}, "values": {"formation_energy_eV_per_atom": -1.906, "energy_above_hull_meV_per_atom": 64, "cohesive_energy_eV_per_atom": 7.31, "band_gap_eV": 0.0, "states_at_fermi_level_per_eV_per_atom": 0.31, "unenhanced_sommerfeld_coefficient_mJ_per_K2_per_mol_of_atoms": 0.74, "density_g_per_cm3": 10.46, "volume_Å3_per_atom": 11.82, "magnetic_order": "none", "formation_energy_with_spin_orbit_eV_per_atom": -1.903, "band_gap_with_spin_orbit_eV": 0.0, "states_at_fermi_level_with_spin_orbit_per_eV_per_atom": 0.31, "dimensions_of_bonding": 3, "is_polar": false, "nearest_neighbours_Å": {"Hf–N": 2.28, "Zr–N": 2.28}, "neighbours": {"Hf": "6 N at 2.28 Å, 4 Hf at 3.22 Å and 8 Zr at 3.22 Å [HfN₆ octahedron]", "Zr": "6 N at 2.28 Å, 4 Zr at 3.22 Å and 8 Hf at 3.22 Å [ZrN₆ octahedron]", "N1": "4 Zr at 2.28 Å and 2 Hf at 2.28 Å", "N2": "4 Hf at 2.28 Å and 2 Zr at 2.28 Å"}, "lowest_mixture_of_other_formulas": [{"formula": "HfN", "space_group": "P6_3/mmc", "share_of_atoms": 0.5, "formation_energy_eV_per_atom": -1.918, "structure_is_from": "OQMD"}, {"formula": "ZrN", "space_group": "P6_3/mmc", "share_of_atoms": 0.5, "formation_energy_eV_per_atom": -1.953, "structure_is_from": "our own calculations"}], "energy_above_that_mixture_meV_per_atom": 29}, "notes_on_the_results": {"notes": ["Through its 6 N, Hf shares edges with 4 Hf and 8 Zr, and corners with 6 Hf (Hf–N–Hf 180°). Through its 6 N, Zr shares edges with 8 Hf and 4 Zr, and corners with 6 Zr (Zr–N–Zr 180°).", "The crystal lies 64 meV per atom above another structure of this formula, one from Alexandria in space group P6_3/mmc. That structure has a formation energy of −1.970 eV per atom and 11.9 Å³ per atom, and is listed with 8 atoms in its primitive cell. On its own mesh of k-points, that structure's gap is zero in r²SCAN.", "The HfN in the mixture lies 39 meV per atom below a measured form, which is in space group Fm-3m (COD 1539063).", "The ZrN in the mixture lies 16 meV per atom below a measured form, which is in space group Fm-3m (COD 1538058).", "No lower state came from starting with parallel or opposed spins."]}, "run_times": {"relaxation_and_ground_state": ["The learned potential PET-MAD, first guess at the structure, which DFT may not use (4 atoms): 11 s on 4 vCPUs (AMD EPYC).", "r²SCAN single point, 13 runs: from 8 s (4 atoms, 245 k-points, spin-polarised) to 25 s (8 atoms, 320 k-points, spin-polarised, light settings) on 4 vCPUs (Intel Xeon), summing to 3.0 min.", "r²SCAN relaxation (4 atoms, 768 k-points, 5 steps): 13 s on 4 vCPUs (Intel Xeon).", "r²SCAN relaxation (4 atoms, 4,500 k-points, 4 steps): 12 s on 16 vCPUs (Intel Xeon).", "r²SCAN single point with band energies (4 atoms, 864 k-points, bands at 366 k-points): 12 s on 4 vCPUs (Intel Xeon).", "r²SCAN single point with density of states (4 atoms, 2,916 k-points): 24 s on 4 vCPUs (Intel Xeon).", "r²SCAN+SOC single point with density of states (4 atoms, 2,916 k-points): 18 s on 16 vCPUs (Intel Xeon).", "Together these used 24 vCPU-minutes."]}}